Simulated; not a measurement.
{"formula": "IrN2", "space_group": "P2_1/c", "property": "spin–orbit splittings at the band edges", "method": {"name": "r²SCAN with spin–orbit coupling", "program": "dft", "known_error": "In our tests on 11 semiconductors with no atom heavier than tellurium, r²SCAN's split-off energies were typically 5% under the measured ones (in Carrier and Wei, arXiv:cond-mat/0403409), while its gaps are usually too narrow, and its spin splittings have had only one test against measurement (Sakano et al., arXiv:1205.3005)."}, "notes": ["The bands, and so the gap, were made self-consistent with spin–orbit coupling, with no atom moved.", "The crystal has an inversion, which with time reversal keeps every level twofold, so no band's spins are split.", "Coordinates of k are in the reciprocal axes of the conventional cell."], "caution": "The crystal's structure or ground state is in some doubt; see the notes after the results.", "structure": {"cell": {"a": 4.837, "b": 4.899, "c": 4.877, "beta": 108.02}, "sites": [["Ir", "4e", 0.2327, 0.0004, 0.2203], ["N", "4e", 0.185, 0.0977, 0.7999], ["N", "4e", 0.3249, 0.5869, 0.1585]], "relaxed_in": "r²SCAN", "starting_structure": "a calculated one from the Open Quantum Materials Database"}, "values": {"r²SCAN_gap_without_the_coupling_eV": 0.5, "r²SCAN_gap_with_the_coupling_eV": 0.46, "valence_top_at": "zone-boundary point k = (0, 0.5, 0.5)", "conduction_bottom_at": "near k = (0.07, 0, −0.27)", "valence_spin_splitting_meV": 0, "valence_spin_splitting_coefficient_α_eV_Å": 0, "conduction_spin_splitting_meV": 0, "conduction_spin_splitting_coefficient_α_eV_Å": 0}, "ground_state": {"method": "r²SCAN", "program": "dft", "energy_above_hull_meV_per_atom": 323, "magnetic_order": "none"}, "notes_on_the_results": {"notes": ["Without the coupling, neither edge is a threefold level that lies clear of the other bands, so no split-off energy is given.", "The remaining notes are on the crystal's structure and ground state.", "Learned potentials relaxed some other structures of this formula and put them higher, and DFT didn't calculate them, so one may still be lower.", "At its size, the gap in r²SCAN is typically 20 to 40% too narrow, by our tests, and can be under half the real one."]}, "run_times": {"this_property": ["r²SCAN+SOC single point with band energies (12 atoms, 150 k-points, with a search for the band edges): 3.2 min on 16 vCPUs (AMD EPYC)."]}}